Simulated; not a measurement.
{"formula": "C4O2SCl4", "space_group": "C2/c", "property": "refractive index and optical absorption", "method": {"name": "r²SCAN+rVV10 by independent particles, moved to HSE06's gap, without excitons, local fields, phonons or spin–orbit coupling", "program": "dft", "known_error": "In our tests on three crystals of molecules or rare-gas atoms the refractive index was 6 to 9% too high, partly because their relaxed cells are denser than the measured ones."}, "notes": ["Local fields, which are strong in a molecule or a molecular ion, would lower the index most along its bonds, and can halve the birefringence, though they hardly changed a carbonate's.", "The onsets rest on HSE06's gap, which is too narrow in such crystals, and leave out excitons, which lower a real edge and so take back much of that error, or reverse it. In our two tests, that gap lay 0.3 and 0.4 eV above the measured edge of absorption.", "Coordinates of k are in the reciprocal axes of the conventional cell.", "The remaining notes are on the crystal's structure and ground state.", "In a crystal of molecules, the gap in r²SCAN+rVV10 was typically 35 to 45% narrower than by G₀W₀ in our tests."], "values": {"refractive_index_at_long_wavelengths": 1.81, "electronic_permittivity": 3.29, "refractive_index_at_589_nm": 1.88, "refractive_index_at_589_nm_by_polarisation": {"at 37° from a": 1.61, "at 34° from c": 1.99, "along b": 2.01}, "birefringence_at_long_wavelengths": 0.348, "birefringence_at_589_nm": 0.404, "abbe_number": 14, "onset_of_direct_absorption_at_1_per_μm_eV": 3.11, "onset_above_band_gap_eV": 0.07, "onset_of_direct_absorption_at_10_per_μm_eV": 3.31, "direct_absorption_at_589_nm_per_μm": 0, "efficiency_of_an_ideal_solar_cell_0.5_μm_thick_by_direct_absorption_percent": 3.1}, "structure": {"cell": {"a": 18.113, "b": 7.782, "c": 11.605, "beta": 92.98}, "sites": [["C", "8f", 0.0972, 0.2269, 0.0377], ["C", "8f", 0.099, 0.0545, 0.0401], ["C", "8f", 0.1417, 0.0239, 0.4487], ["C", "8f", 0.1693, 0.0901, 0.8755], ["O", "8f", 0.0865, 0.368, 0.8318], ["O", "8f", 0.2055, 0.4054, 0.9433], ["S", "8f", 0.1418, 0.3011, 0.9135], ["Cl", "8f", 0.0522, 0.3676, 0.1179], ["Cl", "8f", 0.0542, 0.0698, 0.6338], ["Cl", "8f", 0.1561, 0.2379, 0.4439], ["Cl", "8f", 0.2282, 0.0602, 0.7703]], "relaxed_in": "r²SCAN+rVV10", "starting_structure": "a measured one from the Crystallography Open Database"}, "ground_state": {"method": "r²SCAN+rVV10", "program": "dft", "energy_above_hull_meV_per_atom": 307, "magnetic_order": "none"}, "notes_on_the_results": {"notes": ["Every transition is moved up by 0.82 eV, which makes the least direct gap 3.11 eV, as in HSE06. The band gap in HSE06 is 3.04 eV, and without phonons nothing is absorbed between the two.", "The transition across r²SCAN+rVV10's least direct gap, at the zone-boundary point k = (0.5, 0.5, 0), is weak: its Kane energy 2|p|²/m is 0.16 eV, as a mean over polarisations. That is summed over the 2 transitions within about 0.03 eV of the lowest. The first transition at that point whose mean Kane energy is 1 eV or more lies 1.65 eV higher.", "Some polarisation reaches 1 per μm at 3.11 eV, and at 3.26 eV all of them do, a spread of 0.14 eV. The first polarisation lies along b and the last at 34° from a, 90° apart.", "Up to 10 eV, the mean ε₂, smoothed by 0.1 eV, has peaks of 1.9 at 3.4 eV, 3.1 at 4.8 eV, 3.1 at 6.2 eV and 2.8 at 8.9 eV.", "Sunlight (AM1.5G) offers 1.6 mA/cm² above the band gap of 3.04 eV, of which a film 500 nm thick on a mirror, with no reflection at its front, absorbs 1.2 by direct transitions. With only the radiative loss of a perfect absorber with that gap, a film's efficiency would be 3.1%."]}, "run_times": {"this_property": ["HSE06 single point with band energies (44 atoms, 15 k-points, bands at 5 k-points): 35 s on 32 vCPUs (Intel Xeon).", "r²SCAN+rVV10 single point with independent-particle optics (44 atoms, 24 k-points, 12-point k-mesh for the optics, 284 bands, k·p interpolation between the k-points): 53 s on 16 vCPUs (AMD EPYC).", "r²SCAN+rVV10 single point with independent-particle optics (44 atoms, 24 k-points, 1 k-point for the optics, 68 empty bands): 36 s on 16 vCPUs (AMD EPYC).", "Together these used 42 vCPU-minutes."]}}